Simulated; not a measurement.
{"series": "Crystals of M(C14H16) (C14H16 is CC(CCc1ccc[cH-]1)c1ccc[cH-]1)", "what_changes": "the metal M, or the crystal's form", "about": "These values are gathered from the members' own records, and the series may have further members that aren't given here. A pair of members is compared in the methods that have both. The methods disagree on it if two put it in opposite orders, each by more than any stated margin, and it's otherwise too close to tell if one is within that margin. Signs are counted likewise. A percentage is null where the mean size is within the margin. Agreement between methods doesn't show that they're right.", "quantities": [{"quantity": "the static energy of sublimation, in kJ/mol", "methods_and_checks": ["Plane-wave PAW DFT in VASP 6.6.1, at 520 eV, without spin–orbit coupling. rev-vdW-DF2 relaxed the crystal, with its cell and in its starting symmetry unless a mode at Γ proved clearly unstable, and the free molecule. r²SCAN-D4, r²SCAN+rVV10 and, in all but the dearest crystals, PBE0-D4 are single points on those structures. The compound is taken to stay this crystal and to evaporate whole: melting, other crystal forms, the loss of a ligand and decomposition weren't calculated, so a value doesn't show that it can be sublimed. In a check against measurements, rev-vdW-DF2 met our marks for enthalpies and temperatures, but missed our mark for changes between like compounds. They're mostly halides, carbonyls, cyclopentadienyls and β-diketonates, with no amide or alkoxide. Some vibrations, single points and gases' shapes were redone after its first scores. On 69 measured crystals the enthalpy's mean error was 13% in rev-vdW-DF2, 13% in r²SCAN-D4, 19% in r²SCAN+rVV10 and 11% in PBE0-D4, with biases of +8%, +3%, +17% and +3%. Part of that is the measurements', as two of one compound differ by 13% on average, in the 39 that have several. In rev-vdW-DF2 the change between 92 like pairs was off by 14 kJ/mol (81% of its mean size), with the right sign in 40 of the 53 changes of 10 kJ/mol or more. On 29, the kelvins at which a measured pressure is reached were off by 8%, 12%, 8% and 12%, in that order of methods, and the pressures by a mean 1.0, 1.6, 1.0 and 1.7 powers of ten. For the 16 metal-organics, hypothetical packings included, log10 of the calculated pressure over the measured one averaged +1.2, +1.9, +0.1 and +2.4, and 9 M(acac)3's entropies of sublimation were 12 to 20% too high, which r²SCAN+rVV10's high enthalpies offset. Hypothetical packings were off by 24% in 25 enthalpies and 15% in 6 temperatures, in rev-vdW-DF2. The worst temperature, ZrBr4's, was off by -44%."], "members": [{"member": "Fe(C14H16) in P2_1/c, COD 4071724", "rev-vdW-DF2": 99.9, "r²SCAN-D4": 91.7, "r²SCAN+rVV10": 105.9, "PBE0-D4": 89.0}, {"member": "Ru(C14H16) in P2_1/c, hypothetical, packed as its analogue in COD 4071724", "rev-vdW-DF2": 104.5, "r²SCAN-D4": 95.8, "r²SCAN+rVV10": 111.2, "PBE0-D4": 93.2}], "agreement": {"margin": 2.0, "all methods": {"on_each_member's_sign": {"agree": 2, "disagree": 0}, "on_each_pair's_order": {"agree": 1, "disagree": 0}}, "r²SCAN-D4 against rev-vdW-DF2": {"on_each_member's_sign": {"agree": 2, "disagree": 0}, "on_each_pair's_order": {"agree": 1, "disagree": 0}, "mean_difference": -8.45, "mean_absolute_difference_as_percent_of_the_mean_size": 8.3, "mean_absolute_difference_in_changes_between_members_as_percent_of_their_mean_size": 10.9}, "r²SCAN+rVV10 against rev-vdW-DF2": {"on_each_member's_sign": {"agree": 2, "disagree": 0}, "on_each_pair's_order": {"agree": 1, "disagree": 0}, "mean_difference": 6.35, "mean_absolute_difference_as_percent_of_the_mean_size": 6.2, "mean_absolute_difference_in_changes_between_members_as_percent_of_their_mean_size": 15.2}, "PBE0-D4 against rev-vdW-DF2": {"on_each_member's_sign": {"agree": 2, "disagree": 0}, "on_each_pair's_order": {"agree": 1, "disagree": 0}, "mean_difference": -11.1, "mean_absolute_difference_as_percent_of_the_mean_size": 10.9, "mean_absolute_difference_in_changes_between_members_as_percent_of_their_mean_size": 8.7}}}]}